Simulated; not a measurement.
{"formula": "KCeIn2Br6", "space_group": "R3", "property": "effective masses", "method": {"name": "r²SCAN+U without spin–orbit coupling or phonons, as the bare bands' conductivity masses, averaged over each edge's carriers at 300 K", "program": "The DFT code and BoltzTraP2 26.3.1"}, "notes": ["A carrier's mass is the harmonic mean over directions.", "The distance to the next band is the least at one k-point, among the states within 0.1 eV of the edge.", "A density-of-states mass is that of one band with both spins which would hold as many carriers.", "Spin–orbit coupling on its heavy atoms can change the masses markedly.", "The moments are held in their order, which a real crystal may have lost at 300 K. Another order, even of nearly the same energy, can halve or double a heavy mass.", "Values are capped at 50 mₑ. A heavier mass is only rough, and the interpolation's noise can make it far too light.", "These masses can depend strongly on the U, and with the same U two codes differed by a quarter in one of our tests. Real carriers in such a crystal may hop as small polarons, which are left out.", "Coordinates of k are in the reciprocal axes of the conventional cell.", "The remaining notes are on the crystal's structure and ground state.", "In our tests on UO₂, CeO₂ and CeF₃, the gap in r²SCAN+U was about 1 to 3 eV too narrow (against the measured gaps in Chen and Kaltsoyannis, J. Phys. Chem. C 126, 11426, 2022; Lukens et al., Chemical Science, 2023; and Itoh et al., Journal of Luminescence, 2009).", "r²SCAN+U can choose the wrong magnetic order, or give one to a crystal that really has none."], "caution": "Some of these results are doubtful; see the notes after them.", "structure": {"cell": {"a": 8.241, "c": 20.259}, "sites": [["K", "3a", 0, 0, 0], ["Ce", "3a", 0, 0, 0.4897], ["In", "3a", 0, 0, 0.2809], ["In", "3a", 0, 0, 0.789], ["Br", "9b", 0.0011, 0.3975, 0.2283], ["Br", "9b", 0.0671, 0.6786, 0.0622]], "relaxed_in": "r²SCAN+U (U = 1 eV on Ce)", "starting_structure": "a calculated one from the Alexandria database"}, "values": {"electron_mass_mₑ": "over 50", "electron_masses_by_direction_mₑ": {"in the ab plane": "over 50", "along c": "over 50"}, "electron_density_of_states_mass_mₑ": 33, "effective_density_of_conduction_states_at_300_K_per_cm3": 4.8e+21, "conduction_bottom_at": "zone-boundary point k = (0.5, 0, 0.5)", "distance_to_the_next_conduction_band_of_its_spin_eV": 0.0, "distance_to_the_conduction_bottom_of_the_other_spin_eV": 0.85, "hole_mass_mₑ": "over 50", "hole_masses_by_direction_mₑ": {"in the ab plane": "over 50", "along c": "over 50"}, "hole_density_of_states_mass_mₑ": 20, "effective_density_of_valence_states_at_300_K_per_cm3": 2.2e+21, "valence_top_at": "zone-boundary point k = (0, 0, 1.5)", "distance_to_the_next_valence_band_of_its_spin_eV": 0.24, "distance_to_the_valence_top_of_the_other_spin_eV": 0.24}, "ground_state": {"method": "r²SCAN+U", "program": "dft", "energy_above_hull_meV_per_atom": 43, "magnetic_order": "ferromagnetic", "kind_of_order_is_decided_in_this_method": false}, "notes_on_the_results": {"notes": ["Electrons, whose edge lies at the zone-boundary point k = (0.5, 0, 0.5): 960 mₑ in the ab plane and 620 along c, with a harmonic mean of 810. Their density-of-states mass, that of one band with both spins which would hold as many carriers as all their valleys do, is 33.1 mₑ. At the edge's own wavevector, the next band of its spin lies 0.01 eV higher. Among the states within 0.1 eV of the edge, that vertical distance falls to zero. The other spin's edge lies about 0.85 eV higher.", "The valence band comes within 0.02 eV of its top at the zone-boundary point k = (0.5, 0, 0.5) too.", "Holes, whose edge lies at the zone-boundary point k = (0, 0, 1.5): 3900 mₑ in the ab plane and 25000 along c, with a harmonic mean of 5500. Their band comes within 0.02 eV of that edge at the zone-boundary point k = (0.5, 0, 0.5), where the gap counts as direct. Their density-of-states mass, that of one band with both spins which would hold as many carriers as all their valleys do, is 19.9 mₑ. At the edge's own wavevector, the next band of its spin lies 0.42 eV lower. Among the states within 0.1 eV of the edge, that vertical distance falls to about 0.24 eV. The other spin's edge lies about 0.24 eV lower.", "HSE06 puts the valence top at Γ, so the holes' masses may differ from these.", "The gap of these bands, 2.14 eV, is well under HSE06's, 3.93, so their edges may be other states than the real ones, or have other shapes.", "The conduction band may be cerium's 4f, which r²SCAN misplaces.", "The remaining notes are on the crystal's structure and ground state.", "The magnetic order is undecided, since the lowest states are too close to rank with confidence. The spins lie 8.2 Å or more apart and hardly couple, so they would be paramagnetic at all but the lowest temperatures."], "on_the_method": {"known_error": "We have no test on magnets or on bands as narrow as its electrons' and holes', whose masses depend strongly on the functional and the U, and whose real carriers often hop as small polarons."}}, "run_times": {"this_property": ["r²SCAN+U single point with band energies, 5 runs (10 atoms, 128 k-points, spin-polarised): from 15 s (bands at 1 k-point) to 2.3 min (bands at 320 k-points) on 16 vCPUs, summing to 4.7 min.", "BoltzTraP2, band interpolation and Boltzmann transport (10 atoms, 6 bands, 31 irreducible k-points): 2 s on 4 vCPUs (AMD EPYC).", "Together these used 75 vCPU-minutes."]}}